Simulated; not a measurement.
{"material": "amorphous Si₀.₆In₀.₄O₁.₈ on 4H-SiC", "family": "amorphous insulators on GaN and silicon carbide", "design": {"channel": "4H-SiC", "host": "Si", "guest": "In", "share": 0.4, "nitrogen": 0}, "what": "one periodic stack of amorphous Si₀.₆In₀.₄O₁.₈ and 4H-SiC(0001), with two interfaces", "formula": "In16C120H24O84Si144", "method": "Quenched from the melt with the learned potential PET-MAD, and partly relaxed in r²SCAN with the channel's inner planes held. The barriers use this stack's line-up, HSE06 edges for the channel, and dielectric-dependent PBE0 edges for the vibrating glass. The channel is two mirrored halves, whose backs are capped with hydrogen and face each other across a gap.", "check_against_measurements": {"summary": "Barriers for holes were compared with 18 photoemission values from three groups, mostly of simple oxides on GaN. A change of insulator within one group's values was 0.63 eV off, against 1.03 eV for predicting no change, but among the metal oxides alone it was hardly better than predicting no change. Barriers for electrons failed the same check (1.6 eV off, no better than no change), and oxynitrides, the interface's own dipole and the other properties are unchecked.", "properties": {"barrier for holes": {"bar": "missed, with an error in a change of 0.63 eV, where 0.5 was allowed and predicting no change gives 1.03", "least_change_taken_as_resolved": "0.65 eV"}}, "failed": {"barrier for electrons": "an error in a change of 1.63 eV, against a bar of 0.50 and 1.60 for predicting no change"}}, "known_limit": "Against 12 measured cases on GaN and SiC, ten of this method's conduction edges were within about 0.8 eV, as often high as low. MgO's was about 3 eV too low, and that of an oxide of Al and Ti 1.5 eV too high. So a change in the barrier for electrons between insulators was no better than predicting none.", "caveats": ["By our own rule, a cell is partly crystallised if its cations' strongest Bragg peak is over half a perfect crystal's. Glassy ones have 0.15 to 0.4 of it, and some lie between.", "The hybrid's gaps of these glasses can miss those of real films by about 2 eV either way. Silica's is 9.9 eV against a measured 8.9 (Afanas'ev and Stesmans, 2000), and MgO's barriers on GaN are 2.3 eV for holes and 0.1 for electrons, against a measured 1.2 and 2.8 (Supardan and colleagues, 2019)."], "against_photoemission": "This very pair wasn't compared. In the check's SiO₂ on 4H-SiC, the insulator's conduction edge over the channel's valence edge is 0.13 eV above one group's measured value, and the barrier for holes is 0.88 eV above one group's measured value. This design may miss by another amount.", "quench_ps": 13.8, "partly_crystallised": false, "strongest_bragg_peak_of_the_cations": 0.213, "barriers_ev": {"electrons": -1.159, "holes": 3.779}, "r2scan_gap_at_one_k_point_ev": 0.486, "largest_force_left_ev_angstrom": 0.244, "structure_from_learned_potential": {"lattice_angstrom": [[9.228, 5.328, 0.0], [-9.228, 5.328, 0.0], [0.0, 0.0, 46.685]], "sites_fractional": [["Si", 0.9957, 0.5016, 0.5858], ["Si", 0.1613, 0.8319, 0.5861], ["Si", 0.9953, 0.0012, 0.586], ["Si", 0.1558, 0.3303, 0.5882], ["Si", 0.3304, 0.6737, 0.59], ["Si", 0.3252, 0.1685, 0.5909], ["Si", 0.4972, 0.5032, 0.5889], ["Si", 0.6637, 0.8383, 0.5867], ["Si", 0.4981, 0.0047, 0.5888], ["Si", 0.6653, 0.336, 0.5872], ["Si", 0.8286, 0.6669, 0.5842], ["Si", 0.8324, 0.1688, 0.5875], ["C", 0.1645, 0.6678, 0.5731], ["C", 0.3288, 0.0032, 0.5756], ["C", 0.1646, 0.1681, 0.5739], ["C", 0.3284, 0.5018, 0.5763], ["C", 0.4966, 0.8369, 0.5742], ["C", 0.4937, 0.3332, 0.5756], ["C", 0.6617, 0.6685, 0.5737], ["C", 0.8302, 0.0019, 0.5727], ["C", 0.665, 0.168, 0.5742], ["C", 0.8296, 0.5006, 0.5719], ["C", 0.9972, 0.8355, 0.5726], ["C", 0.9954, 0.3358, 0.5731], ["Si", 0.1669, 0.6667, 0.5331], ["Si", 0.3326, 0.0012, 0.5341], ["Si", 0.1673, 0.1672, 0.5336], ["Si", 0.3323, 0.5004, 0.5345], ["Si", 0.4991, 0.834, 0.5337], ["Si", 0.4978, 0.3326, 0.5342], ["Si", 0.6652, 0.6666, 0.5331], ["Si", 0.8325, 0.0004, 0.5329], ["Si", 0.6666, 0.1665, 0.5337], ["Si", 0.8327, 0.4995, 0.5325], ["Si", 1.0, 0.834, 0.5326], ["Si", 0.9992, 0.3337, 0.5331], ["C", 0.1667, 0.5, 0.5197], ["C", 0.3333, 0.8333, 0.5197], ["C", 0.1667, 1.0, 0.5197], ["C", 0.3333, 0.3333, 0.5197], ["C", 0.5, 0.6667, 0.5197], ["C", 0.5, 0.1667, 0.5197], ["C", 0.6667, 0.5, 0.5197], ["C", 0.8333, 0.8333, 0.5197], ["C", 0.6667, 1.0, 0.5197], ["C", 0.8333, 0.3333, 0.5197], ["C", 0.0, 0.6667, 0.5197], ["C", 0.0, 0.1667, 0.5197], ["Si", 0.1667, 0.5, 0.4791], ["Si", 0.3333, 0.8333, 0.4791], ["Si", 0.1667, 1.0, 0.4791], ["Si", 0.3333, 0.3333, 0.4791], ["Si", 0.5, 0.6667, 0.4791], ["Si", 0.5, 0.1667, 0.4791], ["Si", 0.6667, 0.5, 0.4791], ["Si", 0.8333, 0.8333, 0.4791], ["Si", 0.6667, 1.0, 0.4791], ["Si", 0.8333, 0.3333, 0.4791], ["Si", 0.0, 0.6667, 0.4791], ["Si", 0.0, 0.1667, 0.4791], ["C", 0.1667, 0.6667, 0.4656], ["C", 0.3333, 0.0, 0.4656], ["C", 0.1667, 0.1667, 0.4656], ["C", 0.3333, 0.5, 0.4656], ["C", 0.5, 0.8333, 0.4656], ["C", 0.5, 0.3333, 0.4656], ["C", 0.6667, 0.6667, 0.4656], ["C", 0.8333, 0.0, 0.4656], ["C", 0.6667, 0.1667, 0.4656], ["C", 0.8333, 0.5, 0.4656], ["C", 0.0, 0.8333, 0.4656], ["C", 0.0, 0.3333, 0.4656], ["Si", 0.1667, 0.6667, 0.4252], ["Si", 0.3333, 0.0, 0.4252], ["Si", 0.1667, 0.1667, 0.4252], ["Si", 0.3333, 0.5, 0.4252], ["Si", 0.5, 0.8333, 0.4252], ["Si", 0.5, 0.3333, 0.4252], ["Si", 0.6667, 0.6667, 0.4252], ["Si", 0.8333, 0.0, 0.4252], ["Si", 0.6667, 0.1667, 0.4252], ["Si", 0.8333, 0.5, 0.4252], ["Si", 0.0, 0.8333, 0.4252], ["Si", 0.0, 0.3333, 0.4252], ["C", 1.0, 0.5, 0.4118], ["C", 0.1667, 0.8333, 0.4118], ["C", 0.0, 0.0, 0.4118], ["C", 0.1667, 0.3333, 0.4118], ["C", 0.3333, 0.6667, 0.4118], ["C", 0.3333, 0.1667, 0.4118], ["C", 0.5, 0.5, 0.4118], ["C", 0.6667, 0.8333, 0.4118], ["C", 0.5, 1.0, 0.4118], ["C", 0.6667, 0.3333, 0.4118], ["C", 0.8333, 0.6667, 0.4118], ["C", 0.8333, 0.1667, 0.4118], ["Si", 1.0, 0.5, 0.3713], ["Si", 0.1667, 0.8333, 0.3713], ["Si", 0.0, 0.0, 0.3713], ["Si", 0.1667, 0.3333, 0.3713], ["Si", 0.3333, 0.6667, 0.3713], ["Si", 0.3333, 0.1667, 0.3713], ["Si", 0.5, 0.5, 0.3713], ["Si", 0.6667, 0.8333, 0.3713], ["Si", 0.5, 1.0, 0.3713], ["Si", 0.6667, 0.3333, 0.3713], ["Si", 0.8333, 0.6667, 0.3713], ["Si", 0.8333, 0.1667, 0.3713], ["C", 0.1667, 0.6667, 0.3578], ["C", 0.3333, 0.0, 0.3578], ["C", 0.1667, 0.1667, 0.3578], ["C", 0.3333, 0.5, 0.3578], ["C", 0.5, 0.8333, 0.3578], ["C", 0.5, 0.3333, 0.3578], ["C", 0.6667, 0.6667, 0.3578], ["C", 0.8333, 0.0, 0.3578], ["C", 0.6667, 0.1667, 0.3578], ["C", 0.8333, 0.5, 0.3578], ["C", 0.0, 0.8333, 0.3578], ["C", 0.0, 0.3333, 0.3578], ["H", 0.1667, 0.6667, 0.3348], ["H", 0.3333, 0.0, 0.3348], ["H", 0.1667, 0.1667, 0.3348], ["H", 0.3333, 0.5, 0.3348], ["H", 0.5, 0.8333, 0.3348], ["H", 0.5, 0.3333, 0.3348], ["H", 0.6667, 0.6667, 0.3348], ["H", 0.8333, 0.0, 0.3348], ["H", 0.6667, 0.1667, 0.3348], ["H", 0.8333, 0.5, 0.3348], ["H", 0.0, 0.8333, 0.3348], ["H", 0.0, 0.3333, 0.3348], ["Si", 0.0024, 0.5043, 0.0014], ["Si", 0.1741, 0.836, 0.9983], ["Si", 0.006, 0.0053, 0.9989], ["Si", 0.1678, 0.3383, 0.002], ["Si", 0.3353, 0.6679, 0.9989], ["Si", 0.3314, 0.1686, 0.998], ["Si", 0.506, 0.5071, 0.9997], ["Si", 0.6697, 0.8363, 0.0012], ["Si", 0.5088, 0.0032, 0.9978], ["Si", 0.665, 0.3362, 0.997], ["Si", 0.8372, 0.6709, 0.0015], ["Si", 0.8393, 0.1746, 0.0004], ["C", 0.1696, 0.6692, 0.0138], ["C", 0.3403, 0.0054, 0.0119], ["C", 0.1686, 0.1699, 0.0137], ["C", 0.3377, 0.5033, 0.0134], ["C", 0.5025, 0.8358, 0.0134], ["C", 0.4988, 0.3354, 0.0121], ["C", 0.67, 0.6706, 0.0152], ["C", 0.8378, 0.005, 0.0126], ["C", 0.6702, 0.1712, 0.0123], ["C", 0.8331, 0.5013, 0.0131], ["C", 0.0062, 0.8384, 0.0128], ["C", 0.0016, 0.3375, 0.0155], ["Si", 0.1673, 0.6674, 0.0537], ["Si", 0.335, 0.0012, 0.0528], ["Si", 0.1672, 0.1668, 0.0538], ["Si", 0.3345, 0.5009, 0.0537], ["Si", 0.5, 0.8338, 0.0535], ["Si", 0.4995, 0.3333, 0.053], ["Si", 0.6668, 0.667, 0.0545], ["Si", 0.8343, 0.001, 0.0536], ["Si", 0.6668, 0.1675, 0.0531], ["Si", 0.8327, 0.4996, 0.0536], ["Si", 0.0016, 0.8345, 0.0534], ["Si", 0.9999, 0.3339, 0.0547], ["C", 0.1667, 0.5, 0.0673], ["C", 0.3333, 0.8333, 0.0673], ["C", 0.1667, 1.0, 0.0673], ["C", 0.3333, 0.3333, 0.0673], ["C", 0.5, 0.6667, 0.0673], ["C", 0.5, 0.1667, 0.0673], ["C", 0.6667, 0.5, 0.0673], ["C", 0.8333, 0.8333, 0.0673], ["C", 0.6667, 1.0, 0.0673], ["C", 0.8333, 0.3333, 0.0673], ["C", 0.0, 0.6667, 0.0673], ["C", 0.0, 0.1667, 0.0673], ["Si", 0.1667, 0.5, 0.1079], ["Si", 0.3333, 0.8333, 0.1079], ["Si", 0.1667, 1.0, 0.1079], ["Si", 0.3333, 0.3333, 0.1079], ["Si", 0.5, 0.6667, 0.1079], ["Si", 0.5, 0.1667, 0.1079], ["Si", 0.6667, 0.5, 0.1079], ["Si", 0.8333, 0.8333, 0.1079], ["Si", 0.6667, 1.0, 0.1079], ["Si", 0.8333, 0.3333, 0.1079], ["Si", 0.0, 0.6667, 0.1079], ["Si", 0.0, 0.1667, 0.1079], ["C", 0.1667, 0.6667, 0.1214], ["C", 0.3333, 0.0, 0.1214], ["C", 0.1667, 0.1667, 0.1214], ["C", 0.3333, 0.5, 0.1214], ["C", 0.5, 0.8333, 0.1214], ["C", 0.5, 0.3333, 0.1214], ["C", 0.6667, 0.6667, 0.1214], ["C", 0.8333, 0.0, 0.1214], ["C", 0.6667, 0.1667, 0.1214], ["C", 0.8333, 0.5, 0.1214], ["C", 0.0, 0.8333, 0.1214], ["C", 0.0, 0.3333, 0.1214], ["Si", 0.1667, 0.6667, 0.1618], ["Si", 0.3333, 0.0, 0.1618], ["Si", 0.1667, 0.1667, 0.1618], ["Si", 0.3333, 0.5, 0.1618], ["Si", 0.5, 0.8333, 0.1618], ["Si", 0.5, 0.3333, 0.1618], ["Si", 0.6667, 0.6667, 0.1618], ["Si", 0.8333, 0.0, 0.1618], ["Si", 0.6667, 0.1667, 0.1618], ["Si", 0.8333, 0.5, 0.1618], ["Si", 0.0, 0.8333, 0.1618], ["Si", 0.0, 0.3333, 0.1618], ["C", 1.0, 0.5, 0.1752], ["C", 0.1667, 0.8333, 0.1752], ["C", 0.0, 0.0, 0.1752], ["C", 0.1667, 0.3333, 0.1752], ["C", 0.3333, 0.6667, 0.1752], ["C", 0.3333, 0.1667, 0.1752], ["C", 0.5, 0.5, 0.1752], ["C", 0.6667, 0.8333, 0.1752], ["C", 0.5, 1.0, 0.1752], ["C", 0.6667, 0.3333, 0.1752], ["C", 0.8333, 0.6667, 0.1752], ["C", 0.8333, 0.1667, 0.1752], ["Si", 1.0, 0.5, 0.2157], ["Si", 0.1667, 0.8333, 0.2157], ["Si", 0.0, 0.0, 0.2157], ["Si", 0.1667, 0.3333, 0.2157], ["Si", 0.3333, 0.6667, 0.2157], ["Si", 0.3333, 0.1667, 0.2157], ["Si", 0.5, 0.5, 0.2157], ["Si", 0.6667, 0.8333, 0.2157], ["Si", 0.5, 1.0, 0.2157], ["Si", 0.6667, 0.3333, 0.2157], ["Si", 0.8333, 0.6667, 0.2157], ["Si", 0.8333, 0.1667, 0.2157], ["C", 0.1667, 0.6667, 0.2292], ["C", 0.3333, 0.0, 0.2292], ["C", 0.1667, 0.1667, 0.2292], ["C", 0.3333, 0.5, 0.2292], ["C", 0.5, 0.8333, 0.2292], ["C", 0.5, 0.3333, 0.2292], ["C", 0.6667, 0.6667, 0.2292], ["C", 0.8333, 0.0, 0.2292], ["C", 0.6667, 0.1667, 0.2292], ["C", 0.8333, 0.5, 0.2292], ["C", 0.0, 0.8333, 0.2292], ["C", 0.0, 0.3333, 0.2292], ["H", 0.1667, 0.6667, 0.2522], ["H", 0.3333, 0.0, 0.2522], ["H", 0.1667, 0.1667, 0.2522], ["H", 0.3333, 0.5, 0.2522], ["H", 0.5, 0.8333, 0.2522], ["H", 0.5, 0.3333, 0.2522], ["H", 0.6667, 0.6667, 0.2522], ["H", 0.8333, 0.0, 0.2522], ["H", 0.6667, 0.1667, 0.2522], ["H", 0.8333, 0.5, 0.2522], ["H", 0.0, 0.8333, 0.2522], ["H", 0.0, 0.3333, 0.2522], ["O", 0.9897, 0.009, 0.6208], ["O", 0.765, 0.2782, 0.6794], ["O", 0.3471, 0.2274, 0.685], ["Si", 0.9822, 0.6613, 0.6314], ["O", 0.8949, 0.074, 0.9078], ["O", 0.8598, 0.7034, 0.8759], ["Si", 0.7009, 0.865, 0.655], ["In", 0.7007, 0.0391, 0.9251], ["O", 0.6991, 0.7132, 0.6636], ["Si", 0.094, 0.8209, 0.6842], ["Si", 0.8715, 0.3505, 0.7063], ["O", 0.8223, 0.6753, 0.9669], ["In", 0.7806, 0.6029, 0.6961], ["In", 0.5705, 0.2361, 0.6553], ["O", 0.3364, 0.6643, 0.9648], ["O", 0.5183, 0.5406, 0.8184], ["O", 0.6567, 0.9552, 0.8653], ["In", 0.3475, 0.8266, 0.9396], ["Si", 0.542, 0.7955, 0.8773], ["Si", 0.0661, 0.2214, 0.8396], ["O", 0.3161, 0.1715, 0.6282], ["O", 0.3528, 0.9623, 0.7466], ["O", 0.7159, 0.7104, 0.9207], ["In", 0.1868, 0.6427, 0.8675], ["O", 0.6659, 0.9233, 0.8094], ["Si", 0.7358, 0.0358, 0.8365], ["O", 0.8981, 0.4153, 0.8043], ["O", 0.8024, 0.6315, 0.8227], ["O", 0.6628, 0.8446, 0.6214], ["O", 0.1699, 0.2186, 0.9202], ["O", 0.9706, 0.101, 0.7638], ["Si", 0.1602, 0.0929, 0.9415], ["O", 0.8406, 0.0174, 0.6636], ["In", 0.0905, 0.6204, 0.732], ["O", 0.905, 0.0847, 0.8376], ["O", 0.1009, 0.178, 0.665], ["O", 0.7368, 0.2266, 0.9096], ["O", 0.1644, 0.0964, 0.7283], ["O", 0.0227, 0.02, 0.964], ["O", 0.5834, 0.931, 0.7387], ["O", 0.5047, 0.6577, 0.7643], ["O", 0.4962, 0.0191, 0.6234], ["O", 0.7922, 0.8266, 0.7608], ["O", 0.4209, 0.0761, 0.9118], ["O", 0.4183, 0.5492, 0.6746], ["Si", 0.649, 0.5198, 0.808], ["Si", 0.7307, 0.2853, 0.8076], ["In", 0.4496, 0.1422, 0.7724], ["O", 0.8441, 0.667, 0.6189], ["O", 0.6199, 0.4572, 0.895], ["O", 0.6115, 0.45, 0.6707], ["Si", 0.9295, 0.7325, 0.8444], ["O", 0.721, 0.1803, 0.8335], ["In", 0.4162, 0.5874, 0.717], ["O", 0.8491, 0.1631, 0.6222], ["O", 0.528, 0.9954, 0.9629], ["O", 0.0332, 0.3629, 0.9196], ["O", 0.6788, 0.5466, 0.7736], ["O", 0.1874, 0.8363, 0.9644], ["O", 0.8243, 0.202, 0.7263], ["O", 0.9837, 0.7957, 0.7109], ["In", 0.1889, 0.7866, 0.7997], ["Si", 0.0382, 0.2269, 0.9038], ["O", 0.1173, 0.296, 0.6216], ["O", 0.6526, 0.3377, 0.9633], ["Si", 0.2664, 0.9731, 0.8976], ["O", 0.6223, 0.3524, 0.8122], ["O", 0.4045, 0.7316, 0.8541], ["O", 0.1471, 0.3436, 0.9676], ["O", 0.1946, 0.5969, 0.8116], ["In", 0.6515, 0.0543, 0.6983], ["O", 0.1585, 0.9681, 0.6668], ["Si", 0.6963, 0.6272, 0.8907], ["O", 0.1344, 0.8057, 0.6214], ["Si", 0.1862, 0.0272, 0.8349], ["O", 0.9903, 0.521, 0.6211], ["O", 0.6017, 0.6842, 0.873], ["O", 0.1903, 0.1789, 0.8345], ["Si", 0.9786, 0.1402, 0.6387], ["O", 0.0004, 0.4872, 0.9663], ["O", 0.4533, 0.2694, 0.74], ["In", 0.4613, 0.6942, 0.8089], ["O", 0.0486, 0.4246, 0.7062], ["O", 0.0811, 0.4517, 0.7633], ["O", 0.0629, 0.7533, 0.7641], ["O", 0.0883, 0.2929, 0.8711], ["O", 0.6775, 0.3495, 0.6211], ["Si", 0.0107, 0.3519, 0.9534], ["O", 0.6812, 0.8271, 0.9659], ["Si", 0.4154, 0.8545, 0.7506], ["Si", 0.6848, 0.683, 0.9537], ["O", 0.0671, 0.704, 0.8414], ["O", 0.1438, 0.9727, 0.9182], ["O", 0.864, 0.1984, 0.965], ["O", 0.0868, 0.3271, 0.8133], ["O", 0.5085, 0.514, 0.6238], ["O", 0.2543, 0.0066, 0.864], ["O", 0.3186, 0.7018, 0.7332], ["O", 0.2118, 0.7721, 0.6892], ["Si", 0.5472, 0.5497, 0.6573], ["O", 0.3303, 0.6924, 0.6243], ["O", 0.5354, 0.5396, 0.9649], ["O", 0.9661, 0.6777, 0.6655], ["O", 0.5694, 0.86, 0.6744], ["O", 0.3048, 0.1633, 0.9629], ["O", 0.3999, 0.8281, 0.7856], ["Si", 0.2265, 0.1392, 0.6598], ["O", 0.2817, 0.3686, 0.7259], ["O", 0.2749, 0.0156, 0.8066], ["O", 0.6615, 0.1776, 0.7798], ["O", 0.6351, 0.6254, 0.7223], ["O", 0.0154, 0.8998, 0.8321], ["O", 0.518, 0.8313, 0.9102], ["In", 0.0634, 0.2753, 0.7366], ["Si", 0.0631, 0.4474, 0.7978], ["In", 0.5966, 0.2887, 0.9203], ["O", 0.4744, 0.0524, 0.6798], ["In", 0.0131, 0.9187, 0.7502], ["O", 0.2392, 0.8046, 0.8995], ["Si", 0.3175, 0.2351, 0.7198], ["In", 0.3798, 0.854, 0.6545], ["O", 0.8591, 0.4877, 0.7197], ["Si", 0.6558, 0.6644, 0.7563], ["In", 0.7525, 0.0155, 0.7687]]}, "structure_after_r2scan": {"lattice_angstrom": [[9.228, 5.328, 0.0], [-9.228, 5.328, 0.0], [0.0, 0.0, 46.685]], "sites_fractional": [["Si", 0.9966, 0.4987, 0.5851], ["Si", 0.1621, 0.8287, 0.5857], ["Si", 0.9966, 0.9991, 0.5848], ["Si", 0.1636, 0.3338, 0.5856], ["Si", 0.3309, 0.6704, 0.5894], ["Si", 0.3244, 0.1639, 0.5897], ["Si", 0.4979, 0.4972, 0.5881], ["Si", 0.6641, 0.833, 0.5875], ["Si", 0.4987, 0.0013, 0.5887], ["Si", 0.6661, 0.3325, 0.5869], ["Si", 0.8297, 0.6643, 0.5841], ["Si", 0.8344, 0.1656, 0.5874], ["C", 0.1654, 0.6651, 0.5728], ["C", 0.3297, 0.9997, 0.5755], ["C", 0.1653, 0.1666, 0.573], ["C", 0.3328, 0.502, 0.5753], ["C", 0.4984, 0.8346, 0.5747], ["C", 0.4944, 0.3289, 0.575], ["C", 0.6625, 0.6653, 0.5741], ["C", 0.8293, 0.9979, 0.5731], ["C", 0.6664, 0.1649, 0.5745], ["C", 0.8299, 0.498, 0.5718], ["C", 0.9981, 0.8335, 0.5725], ["C", 0.9969, 0.333, 0.5729], ["Si", 0.167, 0.6663, 0.5328], ["Si", 0.3327, 0.0003, 0.5338], ["Si", 0.1675, 0.1668, 0.5329], ["Si", 0.3334, 0.5008, 0.5338], ["Si", 0.4997, 0.8337, 0.5338], ["Si", 0.4981, 0.3318, 0.5338], ["Si", 0.6654, 0.6663, 0.5332], ["Si", 0.8319, 0.9995, 0.5329], ["Si", 0.667, 0.1658, 0.5336], ["Si", 0.8326, 0.4992, 0.5323], ["Si", 0.0, 0.8336, 0.5324], ["Si", 0.999, 0.3332, 0.5327], ["C", 0.1667, 0.5, 0.5197], ["C", 0.3333, 0.8333, 0.5197], ["C", 0.1667, 1.0, 0.5197], ["C", 0.3333, 0.3333, 0.5197], ["C", 0.5, 0.6667, 0.5197], ["C", 0.5, 0.1667, 0.5197], ["C", 0.6667, 0.5, 0.5197], ["C", 0.8333, 0.8333, 0.5197], ["C", 0.6667, 1.0, 0.5197], ["C", 0.8333, 0.3333, 0.5197], ["C", 0.0, 0.6667, 0.5197], ["C", 0.0, 0.1667, 0.5197], ["Si", 0.1667, 0.5, 0.4791], ["Si", 0.3333, 0.8333, 0.4791], ["Si", 0.1667, 1.0, 0.4791], ["Si", 0.3333, 0.3333, 0.4791], ["Si", 0.5, 0.6667, 0.4791], ["Si", 0.5, 0.1667, 0.4791], ["Si", 0.6667, 0.5, 0.4791], ["Si", 0.8333, 0.8333, 0.4791], ["Si", 0.6667, 1.0, 0.4791], ["Si", 0.8333, 0.3333, 0.4791], ["Si", 0.0, 0.6667, 0.4791], ["Si", 0.0, 0.1667, 0.4791], ["C", 0.1667, 0.6667, 0.4656], ["C", 0.3333, 0.0, 0.4656], ["C", 0.1667, 0.1667, 0.4656], ["C", 0.3333, 0.5, 0.4656], ["C", 0.5, 0.8333, 0.4656], ["C", 0.5, 0.3333, 0.4656], ["C", 0.6667, 0.6667, 0.4656], ["C", 0.8333, 0.0, 0.4656], ["C", 0.6667, 0.1667, 0.4656], ["C", 0.8333, 0.5, 0.4656], ["C", 0.0, 0.8333, 0.4656], ["C", 0.0, 0.3333, 0.4656], ["Si", 0.1667, 0.6667, 0.4252], ["Si", 0.3333, 0.0, 0.4252], ["Si", 0.1667, 0.1667, 0.4252], ["Si", 0.3333, 0.5, 0.4252], ["Si", 0.5, 0.8333, 0.4252], ["Si", 0.5, 0.3333, 0.4252], ["Si", 0.6667, 0.6667, 0.4252], ["Si", 0.8333, 0.0, 0.4252], ["Si", 0.6667, 0.1667, 0.4252], ["Si", 0.8333, 0.5, 0.4252], ["Si", 0.0, 0.8333, 0.4252], ["Si", 0.0, 0.3333, 0.4252], ["C", 1.0, 0.5, 0.4118], ["C", 0.1667, 0.8333, 0.4118], ["C", 0.0, 0.0, 0.4118], ["C", 0.1667, 0.3333, 0.4118], ["C", 0.3333, 0.6667, 0.4118], ["C", 0.3333, 0.1667, 0.4118], ["C", 0.5, 0.5, 0.4118], ["C", 0.6667, 0.8333, 0.4118], ["C", 0.5, 1.0, 0.4118], ["C", 0.6667, 0.3333, 0.4118], ["C", 0.8333, 0.6667, 0.4118], ["C", 0.8333, 0.1667, 0.4118], ["Si", 1.0, 0.5, 0.3713], ["Si", 0.1667, 0.8333, 0.3713], ["Si", 0.0, 0.0, 0.3713], ["Si", 0.1667, 0.3333, 0.3713], ["Si", 0.3333, 0.6667, 0.3713], ["Si", 0.3333, 0.1667, 0.3713], ["Si", 0.5, 0.5, 0.3713], ["Si", 0.6667, 0.8333, 0.3713], ["Si", 0.5, 1.0, 0.3713], ["Si", 0.6667, 0.3333, 0.3713], ["Si", 0.8333, 0.6667, 0.3713], ["Si", 0.8333, 0.1667, 0.3713], ["C", 0.1667, 0.6667, 0.3578], ["C", 0.3333, 0.0, 0.3578], ["C", 0.1667, 0.1667, 0.3578], ["C", 0.3333, 0.5, 0.3578], ["C", 0.5, 0.8333, 0.3578], ["C", 0.5, 0.3333, 0.3578], ["C", 0.6667, 0.6667, 0.3578], ["C", 0.8333, 0.0, 0.3578], ["C", 0.6667, 0.1667, 0.3578], ["C", 0.8333, 0.5, 0.3578], ["C", 0.0, 0.8333, 0.3578], ["C", 0.0, 0.3333, 0.3578], ["H", 0.1667, 0.6667, 0.3348], ["H", 0.3333, 0.0, 0.3348], ["H", 0.1667, 0.1667, 0.3348], ["H", 0.3333, 0.5, 0.3348], ["H", 0.5, 0.8333, 0.3348], ["H", 0.5, 0.3333, 0.3348], ["H", 0.6667, 0.6667, 0.3348], ["H", 0.8333, 0.0, 0.3348], ["H", 0.6667, 0.1667, 0.3348], ["H", 0.8333, 0.5, 0.3348], ["H", 0.0, 0.8333, 0.3348], ["H", 0.0, 0.3333, 0.3348], ["Si", 0.0013, 0.5007, 0.001], ["Si", 0.1724, 0.8325, 0.9987], ["Si", 0.0044, 0.0016, 0.9997], ["Si", 0.1669, 0.3349, 0.0019], ["Si", 0.334, 0.6634, 0.9996], ["Si", 0.3301, 0.1641, 0.9982], ["Si", 0.5034, 0.5024, 0.0005], ["Si", 0.6684, 0.8331, 0.001], ["Si", 0.5079, 0.0004, 0.9989], ["Si", 0.6647, 0.332, 0.998], ["Si", 0.8366, 0.6684, 0.0014], ["Si", 0.8376, 0.1706, 0.0012], ["C", 0.1682, 0.6658, 0.0136], ["C", 0.339, 0.0022, 0.012], ["C", 0.1681, 0.1673, 0.0135], ["C", 0.3358, 0.4992, 0.0136], ["C", 0.5018, 0.8324, 0.0133], ["C", 0.4978, 0.3316, 0.012], ["C", 0.6691, 0.6683, 0.0148], ["C", 0.8358, 0.0011, 0.0126], ["C", 0.6696, 0.1681, 0.0129], ["C", 0.833, 0.4992, 0.0128], ["C", 0.0049, 0.8352, 0.0129], ["C", 0.0009, 0.3346, 0.0153], ["Si", 0.1668, 0.6666, 0.0537], ["Si", 0.3347, 0.0007, 0.053], ["Si", 0.1673, 0.1666, 0.0539], ["Si", 0.3339, 0.4999, 0.0539], ["Si", 0.5, 0.8331, 0.0537], ["Si", 0.499, 0.3324, 0.0531], ["Si", 0.6667, 0.6669, 0.0545], ["Si", 0.8337, 0.0, 0.0537], ["Si", 0.6668, 0.167, 0.0535], ["Si", 0.833, 0.4995, 0.0536], ["Si", 0.0014, 0.8338, 0.0535], ["Si", 0.9998, 0.3336, 0.0547], ["C", 0.1667, 0.5, 0.0673], ["C", 0.3333, 0.8333, 0.0673], ["C", 0.1667, 1.0, 0.0673], ["C", 0.3333, 0.3333, 0.0673], ["C", 0.5, 0.6667, 0.0673], ["C", 0.5, 0.1667, 0.0673], ["C", 0.6667, 0.5, 0.0673], ["C", 0.8333, 0.8333, 0.0673], ["C", 0.6667, 1.0, 0.0673], ["C", 0.8333, 0.3333, 0.0673], ["C", 0.0, 0.6667, 0.0673], ["C", 0.0, 0.1667, 0.0673], ["Si", 0.1667, 0.5, 0.1079], ["Si", 0.3333, 0.8333, 0.1079], ["Si", 0.1667, 1.0, 0.1079], ["Si", 0.3333, 0.3333, 0.1079], ["Si", 0.5, 0.6667, 0.1079], ["Si", 0.5, 0.1667, 0.1079], ["Si", 0.6667, 0.5, 0.1079], ["Si", 0.8333, 0.8333, 0.1079], ["Si", 0.6667, 1.0, 0.1079], ["Si", 0.8333, 0.3333, 0.1079], ["Si", 0.0, 0.6667, 0.1079], ["Si", 0.0, 0.1667, 0.1079], ["C", 0.1667, 0.6667, 0.1214], ["C", 0.3333, 0.0, 0.1214], ["C", 0.1667, 0.1667, 0.1214], ["C", 0.3333, 0.5, 0.1214], ["C", 0.5, 0.8333, 0.1214], ["C", 0.5, 0.3333, 0.1214], ["C", 0.6667, 0.6667, 0.1214], ["C", 0.8333, 0.0, 0.1214], ["C", 0.6667, 0.1667, 0.1214], ["C", 0.8333, 0.5, 0.1214], ["C", 0.0, 0.8333, 0.1214], ["C", 0.0, 0.3333, 0.1214], ["Si", 0.1667, 0.6667, 0.1618], ["Si", 0.3333, 0.0, 0.1618], ["Si", 0.1667, 0.1667, 0.1618], ["Si", 0.3333, 0.5, 0.1618], ["Si", 0.5, 0.8333, 0.1618], ["Si", 0.5, 0.3333, 0.1618], ["Si", 0.6667, 0.6667, 0.1618], ["Si", 0.8333, 0.0, 0.1618], ["Si", 0.6667, 0.1667, 0.1618], ["Si", 0.8333, 0.5, 0.1618], ["Si", 0.0, 0.8333, 0.1618], ["Si", 0.0, 0.3333, 0.1618], ["C", 1.0, 0.5, 0.1752], ["C", 0.1667, 0.8333, 0.1752], ["C", 0.0, 0.0, 0.1752], ["C", 0.1667, 0.3333, 0.1752], ["C", 0.3333, 0.6667, 0.1752], ["C", 0.3333, 0.1667, 0.1752], ["C", 0.5, 0.5, 0.1752], ["C", 0.6667, 0.8333, 0.1752], ["C", 0.5, 1.0, 0.1752], ["C", 0.6667, 0.3333, 0.1752], ["C", 0.8333, 0.6667, 0.1752], ["C", 0.8333, 0.1667, 0.1752], ["Si", 1.0, 0.5, 0.2157], ["Si", 0.1667, 0.8333, 0.2157], ["Si", 0.0, 0.0, 0.2157], ["Si", 0.1667, 0.3333, 0.2157], ["Si", 0.3333, 0.6667, 0.2157], ["Si", 0.3333, 0.1667, 0.2157], ["Si", 0.5, 0.5, 0.2157], ["Si", 0.6667, 0.8333, 0.2157], ["Si", 0.5, 1.0, 0.2157], ["Si", 0.6667, 0.3333, 0.2157], ["Si", 0.8333, 0.6667, 0.2157], ["Si", 0.8333, 0.1667, 0.2157], ["C", 0.1667, 0.6667, 0.2292], ["C", 0.3333, 0.0, 0.2292], ["C", 0.1667, 0.1667, 0.2292], ["C", 0.3333, 0.5, 0.2292], ["C", 0.5, 0.8333, 0.2292], ["C", 0.5, 0.3333, 0.2292], ["C", 0.6667, 0.6667, 0.2292], ["C", 0.8333, 0.0, 0.2292], ["C", 0.6667, 0.1667, 0.2292], ["C", 0.8333, 0.5, 0.2292], ["C", 0.0, 0.8333, 0.2292], ["C", 0.0, 0.3333, 0.2292], ["H", 0.1667, 0.6667, 0.2522], ["H", 0.3333, 0.0, 0.2522], ["H", 0.1667, 0.1667, 0.2522], ["H", 0.3333, 0.5, 0.2522], ["H", 0.5, 0.8333, 0.2522], ["H", 0.5, 0.3333, 0.2522], ["H", 0.6667, 0.6667, 0.2522], ["H", 0.8333, 0.0, 0.2522], ["H", 0.6667, 0.1667, 0.2522], ["H", 0.8333, 0.5, 0.2522], ["H", 0.0, 0.8333, 0.2522], ["H", 0.0, 0.3333, 0.2522], ["O", 0.9979, 0.0161, 0.6199], ["O", 0.7917, 0.2614, 0.6757], ["O", 0.338, 0.2004, 0.6829], ["Si", 0.9843, 0.6549, 0.6309], ["O", 0.889, 0.0477, 0.9094], ["O", 0.7983, 0.6081, 0.877], ["Si", 0.6786, 0.8233, 0.657], ["In", 0.703, 0.0082, 0.931], ["O", 0.6839, 0.6735, 0.6633], ["Si", 0.0845, 0.8101, 0.6843], ["Si", 0.8861, 0.3326, 0.7038], ["O", 0.8202, 0.6736, 0.9666], ["In", 0.7771, 0.5757, 0.6949], ["In", 0.5939, 0.2123, 0.6546], ["O", 0.3366, 0.6558, 0.9654], ["O", 0.5036, 0.4806, 0.8171], ["O", 0.673, 0.8919, 0.8663], ["In", 0.3485, 0.8196, 0.9418], ["Si", 0.5308, 0.7518, 0.8797], ["Si", 0.0586, 0.1815, 0.8405], ["O", 0.3052, 0.1576, 0.6266], ["O", 0.388, 0.946, 0.748], ["O", 0.6931, 0.6743, 0.9201], ["In", 0.1987, 0.6623, 0.8675], ["O", 0.6552, 0.8649, 0.8107], ["Si", 0.7232, 0.9807, 0.8375], ["O", 0.8983, 0.3522, 0.8114], ["O", 0.7857, 0.566, 0.8219], ["O", 0.666, 0.834, 0.6227], ["O", 0.1661, 0.2051, 0.9201], ["O", 0.9748, 0.062, 0.7602], ["Si", 0.1535, 0.0801, 0.9422], ["O", 0.8058, 0.9654, 0.6722], ["In", 0.1076, 0.6076, 0.7271], ["O", 0.895, 0.0626, 0.831], ["O", 0.0938, 0.1689, 0.6636], ["O", 0.6971, 0.1647, 0.9088], ["O", 0.1963, 0.0507, 0.729], ["O", 0.0181, 0.014, 0.9645], ["O", 0.6031, 0.8961, 0.7395], ["O", 0.5077, 0.6204, 0.7656], ["O", 0.4977, 0.012, 0.6239], ["O", 0.7999, 0.7796, 0.7642], ["O", 0.3889, 0.0181, 0.9141], ["O", 0.4043, 0.4941, 0.6748], ["Si", 0.6349, 0.4605, 0.8066], ["Si", 0.7288, 0.2285, 0.81], ["In", 0.5261, 0.1516, 0.7605], ["O", 0.8475, 0.6642, 0.619], ["O", 0.5646, 0.3915, 0.9018], ["O", 0.6093, 0.4156, 0.6701], ["Si", 0.8895, 0.6571, 0.8482], ["O", 0.6799, 0.1082, 0.835], ["In", 0.4165, 0.5501, 0.7163], ["O", 0.8622, 0.1636, 0.623], ["O", 0.5296, 0.9938, 0.9638], ["O", 0.0182, 0.3393, 0.9192], ["O", 0.6675, 0.4933, 0.7723], ["O", 0.1851, 0.8331, 0.9645], ["O", 0.8351, 0.1884, 0.7246], ["O", 0.968, 0.7803, 0.7096], ["In", 0.1893, 0.7443, 0.7963], ["Si", 0.0273, 0.2029, 0.9048], ["O", 0.1409, 0.3127, 0.6201], ["O", 0.6551, 0.3275, 0.9639], ["Si", 0.2305, 0.9224, 0.9011], ["O", 0.6147, 0.2923, 0.8075], ["O", 0.4004, 0.7099, 0.8546], ["O", 0.1451, 0.3367, 0.9672], ["O", 0.1886, 0.564, 0.8146], ["In", 0.6758, 0.0187, 0.6973], ["O", 0.1414, 0.9515, 0.6654], ["Si", 0.6458, 0.5575, 0.8942], ["O", 0.1357, 0.7998, 0.6211], ["Si", 0.1351, 0.9478, 0.8392], ["O", 0.9913, 0.5147, 0.6205], ["O", 0.5474, 0.6096, 0.8759], ["O", 0.1583, 0.1083, 0.8409], ["Si", 0.009, 0.1634, 0.6339], ["O", 0.9984, 0.479, 0.9658], ["O", 0.4823, 0.2598, 0.7318], ["In", 0.4541, 0.6445, 0.8102], ["O", 0.0652, 0.4089, 0.7065], ["O", 0.0796, 0.4198, 0.7668], ["O", 0.0753, 0.7228, 0.7597], ["O", 0.0645, 0.2548, 0.8709], ["O", 0.6789, 0.3405, 0.6209], ["Si", 0.007, 0.3419, 0.9535], ["O", 0.6787, 0.8222, 0.9644], ["Si", 0.4345, 0.8239, 0.7509], ["Si", 0.6777, 0.6704, 0.9538], ["O", 0.0245, 0.6271, 0.8457], ["O", 0.1196, 0.953, 0.9184], ["O", 0.8603, 0.1893, 0.9652], ["O", 0.1159, 0.2983, 0.8145], ["O", 0.5026, 0.4928, 0.6231], ["O", 0.2212, 0.9251, 0.8658], ["O", 0.333, 0.6785, 0.7314], ["O", 0.2078, 0.7688, 0.6912], ["Si", 0.5377, 0.5085, 0.6567], ["O", 0.3283, 0.6836, 0.6238], ["O", 0.5299, 0.5314, 0.9656], ["O", 0.968, 0.6627, 0.6652], ["O", 0.5347, 0.7999, 0.6748], ["O", 0.3028, 0.1512, 0.9622], ["O", 0.3982, 0.7799, 0.7851], ["Si", 0.218, 0.1228, 0.6578], ["O", 0.2782, 0.3273, 0.7275], ["O", 0.2021, 0.93, 0.8094], ["O", 0.6953, 0.1384, 0.7796], ["O", 0.6369, 0.5979, 0.7226], ["O", 0.9623, 0.8303, 0.8415], ["O", 0.5019, 0.8016, 0.9102], ["In", 0.0625, 0.2564, 0.7391], ["Si", 0.066, 0.4068, 0.8014], ["In", 0.5685, 0.2309, 0.9256], ["O", 0.5012, 0.0353, 0.6815], ["In", 0.0232, 0.8899, 0.7503], ["O", 0.1957, 0.7519, 0.9055], ["Si", 0.3227, 0.203, 0.718], ["In", 0.3817, 0.8411, 0.6548], ["O", 0.8709, 0.4694, 0.7163], ["Si", 0.6566, 0.6243, 0.7571], ["In", 0.7612, 0.9614, 0.772]]}, "definitions": "The barrier for holes is the channel's valence edge less the insulator's, and that for electrons is the insulator's conduction edge less the channel's. By our own rule, the glass's valence edge passes over one filled level for every 20 anions, which in oxides usually puts it 0.2 to 0.7 eV under the highest, and with nitrogen can put it further. Its conduction edge passes over up to as many empty levels that are spread over fewer than ten atoms.", "run_times": ["r²SCAN and HSE06 on the channel's crystal (8 atoms): 8 s on 16 vCPUs (Intel Xeon).", "melt, quench and vibrations of the glass with PET-MAD, 6 runs (112 atoms): 920 to 2,417 s each on 4 vCPUs (AMD EPYC, Intel Xeon).", "r²SCAN relaxation of the glass in the DFT code, 6 runs (112 atoms): 175 to 340 s each on 16 vCPUs (AMD EPYC, Intel Xeon).", "levels of the glass in the DFT code, once with HSE06 and twice with dielectric-dependent PBE0, 6 runs (112 atoms): 229 to 602 s each on 16 vCPUs (AMD EPYC, Intel Xeon).", "melt and quench of the insulator on the channel with PET-MAD, 10 runs (292 atoms): 1,297 to 2,616 s each on 16 vCPUs (AMD EPYC).", "r²SCAN relaxation of the stack in the DFT code, 10 runs (388 atoms): 229 to 1,146 s each on 16 vCPUs (AMD EPYC, Intel Xeon)."]}